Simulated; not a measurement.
{"formula": "CaMg3O4", "space_group": "Pmmm", "property": "dielectric response", "method": {"name": "r²SCAN perturbation theory, at 0 K", "program": "dft", "known_error": "In our tests against measurements, in r²SCAN, electronic permittivities of main-group and closed-shell compounds were typically 4% too high (65 crystals), and static ones under 20 were 4% off (85, mostly measured at room temperature)."}, "notes": ["The indices and the reflectance, at normal incidence, hold well below the gap and above the vibrations, and the polarisability is by Clausius and Mossotti's relation. A single permittivity is a mean over directions, and the single index and the reflectance follow from the mean electronic permittivity. The principal indices are listed lowest first, and the birefringence is their spread.", "Tensors have x along a and y in the plane of a and b, and a Born tensor is that of the atom at its site's listed position, with a row for each direction of the field. An element's sites are numbered in the structure's order.", "The listed frequencies are harmonic, at Γ and transverse, with each degenerate set given once. Stability away from Γ wasn't calculated.", "The remaining notes are on the crystal's structure and ground state.", "The gap in r²SCAN is typically 20 to 30% too narrow, by our tests."], "structure": {"cell": {"a": 3.067, "b": 4.426, "c": 6.198}, "sites": [["Ca", "1a", 0, 0, 0], ["Mg", "1c", 0, 0, 0.5], ["Mg", "2t", 0.5, 0.5, 0.2617], ["O", "1e", 0, 0.5, 0], ["O", "1g", 0, 0.5, 0.5], ["O", "2s", 0.5, 0, 0.2734]], "relaxed_in": "r²SCAN", "starting_structure": "a calculated one from the Open Quantum Materials Database"}, "values": {"static_permittivity": 16.6, "electronic_permittivity": 3.23, "ionic_permittivity": 13.4, "refractive_index": 1.8, "principal_refractive_indices": [1.791, 1.795, 1.807], "birefringence": 0.016, "reflectance_below_the_gap": 0.081, "electronic_polarisability_Å3_per_formula_unit": 8.57, "static_permittivity_tensor": [[17.8, 0, 0], [0, 19.0, 0], [0, 0, 13.1]], "electronic_permittivity_tensor": [[3.21, 0, 0], [0, 3.26, 0], [0, 0, 3.22]], "born_charges_e": [{"site": "Ca", "mean": 2.31, "tensor": [[2.28, 0, 0], [0, 2.39, 0], [0, 0, 2.25]]}, {"site": "Mg1", "mean": 2.02, "tensor": [[2.0, 0, 0], [0, 1.98, 0], [0, 0, 2.08]]}, {"site": "Mg2", "mean": 2.05, "tensor": [[2.03, 0, 0], [0, 2.07, 0], [0, 0, 2.04]]}, {"site": "O1", "mean": -2.16, "tensor": [[-2.04, 0, 0], [0, -2.46, 0], [0, 0, -1.98]]}, {"site": "O2", "mean": -2.05, "tensor": [[-2.02, 0, 0], [0, -2.03, 0], [0, 0, -2.09]]}, {"site": "O3", "mean": -2.11, "tensor": [[-2.13, 0, 0], [0, -2.02, 0], [0, 0, -2.17]]}], "infrared_active_frequencies_cm-1": [152, 228, 230, 255, 255, 272, 282, 329, 375, 383, 454, 454, 477, 530, 566], "permittivity_that_each_adds": [3.14, 0.0, 4.7, 0.08, 0.28, 2.43, 0.25, 0.01, 0.9, 0.16, 0.56, 0.54, 0.03, 0.09, 0.24], "other_optical_frequencies_cm-1": [216, 247, 340, 386, 415, 604], "highest_polar_longitudinal_frequency_cm-1": 701}, "ground_state": {"method": "r²SCAN", "program": "dft", "energy_above_hull_meV_per_atom": 101, "magnetic_order": "none"}, "notes_on_the_results": {"notes": ["Of the 13.4 that the ions add to the mean permittivity, 4.70 comes from the vibration at 230 cm⁻¹ (kinetic energy 66% O and 30% Mg), 3.14 from that at 152 cm⁻¹ (91% O) and 2.43 from that at 272 cm⁻¹ (79% O and 18% Mg). The polar vibrations' mean frequency, weighted by what each adds and taken over inverse squares, is 219 cm⁻¹.", "The lowest optical vibration's kinetic energy is 91% O, and the highest one's 86% O and 14% Mg.", "The structure's symmetry forbids piezoelectricity."]}, "run_times": {"this_property": ["r²SCAN DFPT Γ-point phonons, permittivity and Born charges with their ground state (8 atoms, 108 k-points, further k-points of its own for the field's response): 18 s on 16 vCPUs (Intel Xeon)."]}}